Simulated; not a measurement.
{"formula": "ScNbIr2Bi2", "space_group": "Pmn2_1", "property": "elastic stiffness", "method": {"name": "r²SCAN, from the stresses under strains of about 1% with the atoms relaxed, at 0 K", "program": "dft", "known_error": "In our tests of r²SCAN on semiconductors and insulators without moments, the bulk modulus was typically 6% from the measured one (167 crystals), and the shear modulus 4%, mostly too high (57)."}, "notes": ["The constants are the independent ones, in Voigt's notation, with x along a and y in the plane of a and b.", "The first three moduli are a polycrystal's, as Hill's means of Reuss's and Voigt's bounds, and they give the sound speeds and the Debye temperature. The hydrostatic bulk modulus is a single crystal's, in the limit of zero pressure. The minimum conductivity is Cahill's estimate of what vibrations alone would carry in the same solid fully disordered, at high temperature, and isn't the crystal's.", "An elastically stable crystal can still have unstable vibrations.", "The values leave out spin–orbit coupling.", "The remaining notes are on the crystal's structure and ground state.", "Without spin–orbit coupling, the gap in r²SCAN of a compound of Pb, Bi or Po can be far wider than the real one, as it is in PbTe and Bi₂Te₃."], "values": {"bulk_modulus_GPa": 141, "shear_modulus_GPa": 58.5, "young_modulus_GPa": 154, "poisson_ratio": 0.32, "elastically_stable": true, "elastic_constants_GPa": {"C11": 221, "C12": 102, "C13": 103, "C22": 216, "C23": 102, "C33": 221, "C44": 59.4, "C55": 57.9, "C66": 57.7}, "density_g_per_cm3": 12.1, "hydrostatic_bulk_modulus_GPa": 141, "bulk_modulus_bounds_GPa": [141, 141], "shear_modulus_bounds_GPa": [58.5, 58.5], "universal_anisotropy_index": 0.0, "bulk_over_shear_modulus": 2.41, "young_moduli_along_x_y_z_GPa": [156, 152, 156], "linear_compressibilities_along_x_y_z_per_TPa": [2.32, 2.44, 2.33], "longitudinal_sound_speed_km_per_s": 4.26, "transverse_sound_speed_km_per_s": 2.2, "mean_sound_speed_km_per_s": 2.46, "debye_temperature_K": 264, "minimum_lattice_thermal_conductivity_W_per_m_K": 0.62}, "structure": {"cell": {"a": 4.511, "b": 9.007, "c": 6.37}, "sites": [["Sc", "2a", 0, 0.1249, 0], ["Nb", "2a", 0, 0.6229, 0.023], ["Ir", "2a", 0, 0.3871, 0.2813], ["Ir", "2a", 0, 0.8603, 0.2437], ["Bi", "2a", 0, 0.1185, 0.4969], ["Bi", "2a", 0, 0.6327, 0.5292]], "relaxed_in": "r²SCAN", "starting_structure": "a calculated one from the Open Quantum Materials Database"}, "ground_state": {"method": "r²SCAN", "program": "dft", "energy_above_hull_meV_per_atom": 24, "magnetic_order": "none"}, "run_times": {"this_property": ["r²SCAN relaxation in a fixed cell for the elastic constants, 7 runs (12 atoms, 210 k-points): from 31 s (3 steps) to 53 s (5 steps) on 16 vCPUs (AMD EPYC), summing to 5.1 min."]}}